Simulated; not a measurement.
{"formula": "CdBiSb", "space_group": "P1", "property": "optical response and colour of a metal", "method": {"name": "r²SCAN+rVV10", "program": "dft", "known_error": "In our tests on 21 metals, its reflectance near 633 nm missed the measured one by 4 percentage points in the median, but by 19 to 28 in copper, TiN and AuAl₂, and in an earlier test by 38 in VN."}, "notes": ["The spectrum is that of independent particles, without local fields or spin–orbit coupling. The free electrons' damping isn't calculated, but taken as 0.1 eV. The transitions between bands are smeared by 0.1 eV, and their lifetimes, which would smooth peaks and dips, are left out.", "A reflectance is a flat surface's at normal incidence, and the colour is that of its mirror reflection in daylight. They and ε are means over polarisations. The film is free-standing and has that mean ε, and the sunlight is AM1.5G. The sphere is far smaller than the wavelength, and a value for a range is a mean over photon energy.", "The lowest plasmon is taken as the first energy at which ε₁ rises through zero with an ε₂ under 2, or under 5 if that zero is sharp. The strongest peak of energy loss can lie far higher. Over 8 eV ε₁ often grazes zero, so the plasmon can be many eV wide, and another zero could have counted. Its energy hasn't been tested against measurement."], "caution": "The crystal's structure or ground state is in some doubt; see the notes after the results.", "structure": {"cell": {"a": 4.459, "b": 6.321, "c": 6.393, "alpha": 81.84, "beta": 74.68, "gamma": 74.43}, "sites": [["Cd", "1a", 0, 0, 0], ["Cd", "1a", 0.0344, 0.6888, 0.653], ["Bi", "1a", 0.5306, 0.4385, 0.9033], ["Bi", "1a", 0.9931, 0.3468, 0.3372], ["Sb", "1a", 0.5031, 0.0773, 0.6016], ["Sb", "1a", 0.4957, 0.7832, 0.2471]], "relaxed_in": "r²SCAN+rVV10", "starting_structure": "a calculated one from the Alexandria database"}, "values": {"unscreened_plasma_energy_of_free_electrons_eV": 5.47, "least_unscreened_plasma_energy_over_polarisations_eV": 4.91, "polarisation_of_plasmon_and_onset": "in the direction in which the crystal conducts best", "lowest_plasmon_eV": 12.52, "interband_onset_eV": null, "reflectance_percent": {"450 nm": 73, "550 nm": 73, "633 nm": 75, "650 nm": 75}, "permittivity_at_633_nm": {"ε1": -21, "ε2": 27}, "interband_ε2": {"0.5 eV": 114, "0.75 eV": 92, "1 eV": 65, "1.25 eV": 51, "1.5 eV": 45, "2 eV": 26, "3 eV": 11, "5 eV": 4.7}, "plasmonic_quality_−ε1/ε2_at_633_nm": 0.78, "colour_CIELAB": {"L*": 89, "a*": 1, "b*": 1, "C*": 1}, "sunlight_absorbed_by_an_opaque_piece_percent": 25, "daylight_through_a_10_nm_film_percent": 15, "width_of_hyperbolic_range_eV": 0.0, "absorption_of_a_small_sphere_in_water_um2_per_um3": {"400 to 700 nm": 9.9, "700 to 1350 nm": 2.5}, "mean_interband_ε2_from_800_to_2500_nm": 71}, "ground_state": {"method": "r²SCAN+rVV10", "program": "dft", "energy_above_hull_meV_per_atom": 110, "magnetic_order": "none"}, "notes_on_the_results": {"notes": ["The free electrons' plasma energy is 5.47 eV (6.2 at 40° from c, 5.2 at 22° from a and 4.9 at 50° from c). The plasmon is given for light polarised in the direction in which the crystal conducts best. With the transitions between bands, the lowest plasmon lies at 12.52 eV, where that polarisation's ε₁ rises through zero and ε₂, with the free electrons' part, is 0.68.", "Up to 8 eV, the mean ε₂ of the transitions between bands has a local peak of 114 at 0.5 eV. For light polarised in the direction in which the crystal conducts best, the ε₂ of the transitions between bands is already over 1 at 0.3 eV, the lowest energy that is looked at, so no onset is given. A clear window, in which it stays under 1 just above the plasmon, is looked for only where the plasmon lies under 5 eV.", "At 633 nm, depending on the polarisation, the reflectance runs from 73 to 77%, a contrast of 4 points.", "The absorption of a small sphere of it in water has no strong, clear peak between 0.5 and 5 eV, but rises to 107 μm² per μm³ by 5 eV. The sphere's plasmon needs ε₁ near −3.5 and a small ε₂.", "The remaining notes are on the crystal's structure and ground state.", "Started from a learned potential's guess instead, DFT relaxes the crystal into another form, with space group P1 and 30.38 Å³ per atom, which is 6 meV per atom lower, and which the energy above the hull doesn't count."]}, "run_times": {"this_property": ["r²SCAN+rVV10 single point with independent-particle optics (6 atoms, 384 k-points, 192-point k-mesh for the optics, 97 bands, k·p interpolation between the k-points): 2.9 min on 16 vCPUs (Intel Xeon)."]}}